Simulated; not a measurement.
{"formula": "SrTi(BO3)2", "space_group": "R-3", "property": "lattice thermal conductivity", "of": {"temperature_K": 300}, "method": {"name": "the phonons' Boltzmann equation with three-phonon, four-phonon and isotope scattering, and wave-like tunnelling between branches, on forces from r²SCAN", "program": "The DFT code, phono3py 4.13 and FourPhonon 1.3, with our own scripts for the force constants", "known_error": "In our test of r²SCAN near 300 K on 44 crystals that are bonded in three dimensions, it lay typically 13% above single crystals' measured values and 50% above polycrystals', and one in ten was off by a factor of 2."}, "notes": ["The crystal is taken as perfectly ordered, and any mixing of its elements on one kind of site, as in a solid solution, would usually lower the conductivity, and greatly if their masses differ widely.", "The conductivity is a mean over directions, for the perfect lattice as it is at 0 K, whether or not that survives to this temperature.", "The force constants were fitted to the forces in 142 randomly displaced supercells, with Born charges found by perturbation theory with r²SCAN.", "The strongest bonds set the cubic forces' share, which says little of a loosely held atom.", "The carriers' medians are weighted by the heat that each mode carries, and that of the free path needn't be the product of the other two. These medians follow whichever modes still carry the heat, so more scattering can raise them.", "Branches are counted from the lowest at each wavevector.", "The phonons' mesh has 1,089 wavevectors, and a listed mode's share of the heat is that of all its equivalent wavevectors together. The modes nearest Γ also stand for the longer waves that the mesh misses, so their shares, and those of the lowest frequencies, depend on the mesh.", "Tunnelling between branches is in the conductivity, and is left out of the shares of the heat and of the medians.", "Wavevectors q are in the reciprocal axes of the conventional cell.", "The remaining notes are on the crystal's structure and ground state.", "In a wide-gap oxide of Ti, V, Nb, Ta, Mo or W, the gap in r²SCAN is typically 0 to 15% below the measured edge of absorption, by our tests."], "values": {"conductivity_W_per_m_K": 5.5, "conductivity_by_axis_W_per_m_K": {"a": 6.5, "b": 6.5, "c": 3.4}, "isotopically_pure_conductivity_W_per_m_K": 5.5, "conductivity_in_100_nm_grains_W_per_m_K": 4.1, "conductivity_by_axis_within_one_100_nm_grain_W_per_m_K": {"a": 4.9, "b": 4.9, "c": 2.4}, "frequency_below_which_heat_is_carried_in_100_nm_grains_cm-1": {"50%": 87, "90%": 285}, "percent_of_heat_by_the_lowest_three_branches_in_100_nm_grains": 60, "lattice_thermal_diffusivity_mm2_per_s": 2.3, "isochoric_heat_capacity_MJ_per_m3_K": 2.36, "heat_carriers": {"median_free_path_nm": 19, "median_speed_km_per_s": 3.2, "median_lifetime_ps": 6.2, "percent_of_heat_capacity_that_carries_half_the_heat": 1.1}, "frequency_below_which_heat_is_carried_cm-1": {"50%": 70, "90%": 240}, "percent_of_heat_by_frequency_cm-1": {"0 to 50": 27, "50 to 100": 41, "100 to 150": 12, "150 to 200": 8, "200 to 250": 4, "250 to 300": 3, "300 to 350": 1, "350 to 400": 2, "over 400": 4}, "percent_of_heat_by_branch": {"1": 25, "2": 25, "3": 20, "4": 5, "5": 6, "6": 4, "7 to 30": 15}, "modes_that_carry_the_most_heat": [{"branch": 3, "at": "q = (1/11, 0, 0)", "equivalent_wavevectors": 6, "frequency_cm-1": 61, "speed_km_per_s": 8.2, "lifetime_ps": 14, "percent_of_heat": 6.8}, {"branch": 2, "at": "q = (1/11, 0, 0)", "equivalent_wavevectors": 6, "frequency_cm-1": 37, "speed_km_per_s": 5.1, "lifetime_ps": 30, "percent_of_heat": 5.6}, {"branch": 2, "at": "q = (0, 1/11, 1/3)", "equivalent_wavevectors": 6, "frequency_cm-1": 45, "speed_km_per_s": 5.4, "lifetime_ps": 16, "percent_of_heat": 3.0}, {"branch": 3, "at": "q = (0, 1/11, 1/3)", "equivalent_wavevectors": 6, "frequency_cm-1": 66, "speed_km_per_s": 7.2, "lifetime_ps": 8.7, "percent_of_heat": 2.8}, {"branch": 2, "at": "q = (1/11, 0, 1/3)", "equivalent_wavevectors": 6, "frequency_cm-1": 35, "speed_km_per_s": 4.0, "lifetime_ps": 29, "percent_of_heat": 2.8}, {"branch": 3, "at": "q = (0, 0, 1/3)", "equivalent_wavevectors": 2, "frequency_cm-1": 37, "speed_km_per_s": 5.3, "lifetime_ps": 37, "percent_of_heat": 2.7}, {"branch": 1, "at": "q = (1/11, 0, 1/3)", "equivalent_wavevectors": 6, "frequency_cm-1": 33, "speed_km_per_s": 3.2, "lifetime_ps": 40, "percent_of_heat": 2.6}, {"branch": 1, "at": "q = (0, 1/11, 1/3)", "equivalent_wavevectors": 6, "frequency_cm-1": 36, "speed_km_per_s": 3.6, "lifetime_ps": 30, "percent_of_heat": 2.4}], "heat_capacity_weighted_anharmonic_linewidth_percent_of_frequency": 2.3, "cubic_forces_at_classical_thermal_displacements_percent_of_harmonic": 14, "four_phonon_percent_of_heat_carrying_phonons_scattering": 8, "tunnelling_percent_of_conductivity": 7}, "structure": {"cell": {"a": 4.916, "c": 16.144}, "sites": [["Sr", "3a", 0, 0, 0], ["Ti", "3b", 0, 0, 0.5], ["B", "6c", 0, 0, 0.2352], ["O", "18f", 0.026, 0.4291, 0.9045]], "relaxed_in": "r²SCAN", "starting_structure": "a calculated one, made by putting other elements into a structure from the Materials Project or the Crystallography Open Database and relaxing it with the learned potential PET-OMat"}, "ground_state": {"method": "r²SCAN", "program": "dft", "energy_above_hull_meV_per_atom": 8, "magnetic_order": "none"}, "notes_on_the_results": {"notes": ["The conductivity would be 8% higher without four-phonon scattering, and 1% lower in the relaxation-time approximation.", "Our own correction for the longest sound waves, which phono3py's mesh samples poorly, gives 12% of the conductivity.", "The grains' walls are taken to scatter every phonon. The conductivity in grains includes 0.37 W/(m K) of tunnelling, which was calculated again with the walls' scattering added to the modes' widths. The values by axis within one grain include tunnelling.", "Tunnelling isn't calculated again for the mean values without four-phonon scattering and with one isotope of each element, but is held at 0.37 W/(m K).", "By the fitted force constants, the lowest optical mode at Γ is 126 cm⁻¹, moving the atoms mostly perpendicular to c, with 60% of its kinetic energy on Sr and 26% on O; and the lowest mode of the waves that double the cell, at q = (0, 1/2, 1), is 55 cm⁻¹, moving the atoms mostly perpendicular to c, with 63% of its kinetic energy on Sr and 24% on O. A mode can be low because its atoms are heavy, so these shares needn't show which atom is held most loosely.", "A separate calculation of its harmonic spectrum, by frozen waves, found no imaginary mode at its own wavevectors."]}, "run_times": {"this_property": ["Drawing of randomly displaced supercells: 2 s on 4 vCPUs (AMD EPYC).", "r²SCAN single point, 142 runs: from 7 s (30 atoms, 6 k-points) to 21 s (50 atoms, 2×2×2 k-mesh) on 4 vCPUs (AMD EPYC), summing to 34 min.", "r²SCAN single point, 4 runs (50 atoms, 12 k-points): 7 to 13 s each on 16 vCPUs (AMD EPYC), summing to 41 s.", "r²SCAN DFPT permittivity and Born charges with their ground state (10 atoms, 98 k-points, further k-points of its own for the field's response): 7 s on 16 vCPUs (AMD EPYC).", "phono3py and FourPhonon, phonon Boltzmann transport with three-phonon scattering and randomly sampled four-phonon processes, after a fit of force constants to given forces (10 atoms, 1,089 three-phonon q-points): 3.7 min on 16 vCPUs (Intel Xeon).", "Together these used 3.4 vCPU-hours."]}}